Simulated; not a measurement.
{"formula": "TlBe2CrF8", "space_group": "R-3", "property": "magnetic ground state among collinear orders", "method": {"name": "r²SCAN+U (U = 1 eV on Cr)", "program": "dft", "known_error": "On oxides and halides with a U in our tests, it told rightly whether a magnet has a net moment or is an antiferromagnet in 158 of 184, missed measured ordered moments by 0.3 μB on average, and gave an order to 10 of 11 that really have none. Its competing phases and elements may have used any of our builds. Put on one zero, their energies agreed within 0.13 meV per atom in nine of ten, but about one magnetic run in fifty ended in another state."}, "notes": ["The moments are spins alone, and a site's is that within a sphere whose radius is about 0.4 of its atom's shortest bond.", "The values with spin–orbit coupling rest on a further run, with no atom moved and the spins started along c. All the others leave it out.", "In our tests on five chlorides and bromides, the gap in r²SCAN with a U was up to 1.5 eV too narrow. We have tested no fluoride, whose gap may be several eV too narrow."], "caution": "Some of these results are doubtful; see the notes after them.", "values": {"magnetic_order": "ferromagnetic", "kind_of_order_is_decided_in_this_method": false, "net_moment_μB_per_formula_unit": 3.0, "magnetisation_T": 0.22, "site_moments_μB": {"Cr": 2.42}, "with_spin_orbit": {"sizes_of_spin_moments_μB": {"Cr": 2.42}, "net_spin_moment_μB_per_formula_unit": 3.0}, "without_it_on_the_same_k_points": {"sizes_of_spin_moments_μB": {"Cr": 2.42}, "net_spin_moment_μB_per_formula_unit": 3.0}, "list_of_orders": [{"order": "parallel spins", "energy_meV_per_magnetic_atom": 0}, {"order": "spins opposed in none of the Cr–Cr pairs at 4.78 Å and all at 8.58 Å", "energy_meV_per_magnetic_atom": 0.0}, {"order": "spins opposed in 2/3 of the Cr–Cr pairs at 4.78 Å and 2/3 at 8.58 Å", "energy_meV_per_magnetic_atom": 0.3}, {"order": "spins opposed in 2/3 of the Cr–Cr pairs at 4.78 Å and 1/3 at 8.58 Å", "energy_meV_per_magnetic_atom": 0.3}]}, "structure": {"cell": {"a": 4.775, "c": 24.363}, "sites": [["Tl", "3a", 0, 0, 0], ["Be", "6c", 0, 0, 0.2363], ["Cr", "3b", 0, 0, 0.5], ["F", "6c", 0, 0, 0.2975], ["F", "18f", 0.0101, 0.3788, 0.8797]], "relaxed_in": "r²SCAN+U (U = 1 eV on Cr)", "starting_structure": "a calculated one from the Alexandria database"}, "ground_state": {"method": "r²SCAN+U", "program": "dft", "energy_above_hull_meV_per_atom": 13}, "notes_on_the_results": {"notes": ["By their coarse meshes of k-points, the list's energies can be several meV off.", "The lowest orders that were compared lie within 1 meV per magnetic atom of each other, so in this method the crystal would order only below about 10 K, if at all, unless other pairs of spins couple more strongly.", "The magnetic order is undecided, since the lowest states are too close to rank with confidence. One of them has opposed spins and no net moment, and the values are for another.", "This is the lowest state found from five collinear starts. The list's distances and energies, per Cr, are from rougher runs with fewer k-points, on the structure relaxed from parallel spins. With the full k-points, and relaxed only where that promised a gain, the best other state lies within 0.1 meV per Cr of it. The list leaves out the state without moments, which lies at +3614."]}}